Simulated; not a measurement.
{"formula": "RbAmW2O8", "space_group": "C2/c", "property": "magnetic ground state among collinear orders", "method": {"name": "r²SCAN", "program": "dft", "known_error": "On compounds of Ce, Yb and the actinides in our tests, it told rightly whether a magnet has a net moment or is an antiferromagnet in 29 of 41, and gave moments to 30 of 43 that have no magnetic order."}, "notes": ["The moments are spins alone, and a site's is that within a sphere whose radius is about 0.4 of its atom's shortest bond.", "The values with spin–orbit coupling rest on a further run, with no atom moved and the spins started along c. All the others leave it out.", "Nearly all the compounds of Am from which the hull is built are copies of like elements' compounds, so a missing competing phase is likelier than usual.", "A partly filled 5f shell has several states in r²SCAN, and a calculation can end in one that is up to 0.1 eV per atom above the lowest, with another gap and another ranking of the magnetic orders. In our tests against measurement, r²SCAN bound trivalent americium too weakly, by about 0.8 eV for each Am atom, and tetravalent by 0.4. So it can make americium divalent where it really isn't.", "The moments on americium are the spins alone, without the orbital moment. In trivalent americium, the usual kind, the orbital moment cancels the spin, so americium may really have no moment.", "r²SCAN puts the filled 5f levels of americium too high and the empty ones too low, so the real gap may be much wider than r²SCAN's, as it was by 1.5 to 2 eV in our tests of three dioxides.", "The ground state's two gaps alone don't show whether spin–orbit coupling has inverted the bands.", "With spin–orbit coupling a gap in r²SCAN is usually too narrow, unless the bands are inverted, so it needn't be nearer the real one than the gap without."], "caution": "Some of these results are doubtful; see the notes after them.", "values": {"magnetic_order": "antiferromagnetic", "kind_of_order_is_decided_in_this_method": true, "net_moment_μB_per_formula_unit": 0.0, "site_moments_μB": {"Am": [5.42, -5.42]}, "with_spin_orbit": {"sizes_of_spin_moments_μB": {"Am": 5.24}}, "without_it_on_the_same_k_points": {"sizes_of_spin_moments_μB": {"Am": 5.42}}, "list_of_orders": [{"order": "the ground state's order (spins opposed in all of the Am–Am pairs at 4.15 Å and all at 6.16 Å)", "energy_meV_per_magnetic_atom": -1.7}, {"order": "spins opposed in all of the Am–Am pairs at 4.15 Å and half at 6.16 Å", "energy_meV_per_magnetic_atom": -0.7}, {"order": "spins opposed in half of the Am–Am pairs at 4.15 Å and all at 6.16 Å", "energy_meV_per_magnetic_atom": -0.6}, {"order": "spins opposed in half of the Am–Am pairs at 4.15 Å and none at 6.16 Å", "energy_meV_per_magnetic_atom": -0.5}, {"order": "parallel spins", "energy_meV_per_magnetic_atom": 0}]}, "structure": {"cell": {"a": 10.808, "b": 10.658, "c": 7.632, "beta": 130.5}, "sites": [["Rb", "4e", 0, 0.1985, 0.25], ["Am", "4e", 0, 0.7731, 0.25], ["W", "8f", 0.1933, 0.4984, 0.7304], ["O", "8f", 0.0237, 0.3944, 0.9724], ["O", "8f", 0.131, 0.0766, 0.6931], ["O", "8f", 0.1872, 0.4314, 0.4363], ["O", "8f", 0.2287, 0.1565, 0.1377]], "relaxed_in": "r²SCAN", "starting_structure": "a guess, made by putting other elements into another crystal's structure, with its cell estimated from like compounds, by learned potentials and a fit to DFT's volumes"}, "ground_state": {"method": "r²SCAN", "program": "dft", "energy_above_hull_meV_per_atom": 0}, "notes_on_the_results": {"notes": ["By their coarse meshes of k-points, the list's energies can be several meV off.", "Spins are opposed in all of the Am–Am pairs at 4.15 Å. The spins form alternating (110) layers, 3.0 to 3.6 Å apart.", "This is the lowest state found from ten collinear starts. The list's distances and energies, per Am, are from rougher runs with fewer k-points, on the structure relaxed from parallel spins. With the full k-points, and relaxed only where that promised a gain, this state lies 1.6 meV per Am below parallel spins. Relaxing this order promised next to no gain, so its structure is the one to which the parallel start relaxed. The list leaves out further states, from −0.4 up."]}}